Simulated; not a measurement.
{"formula": "Cs3LaNb2O8", "space_group": "P-3m1", "property": "relaxed structure and formation energy", "method": {"name": "r²SCAN", "program": "dft", "known_error": "On oxides and halides in our tests, it missed measured formation enthalpies by 0.07 eV per atom and volumes by 1% on average. Its competing phases and elements may have used any of our builds. Put on one zero, their energies agreed within 0.13 meV per atom in nine of ten, but about one magnetic run in fifty ended in another state."}, "notes": ["A learned potential took the relaxation's first steps, and DFT finished it. No distortion of lower symmetry was looked for, except any that an order of spins or orbitals brings, so the crystal may be unstable against one.", "The hull is built from a list of measured and predicted phases of these elements, in the same method. Most of those were relaxed by a learned potential and then loosely by DFT, which in a few left the potential's cell as it was.", "In our tests the cohesive energies of 22 transition metals missed by 0.4 eV per atom on average, and a compound carries its elements' errors in proportion.", "A label such as Cs1 counts that element's sites, in the structure's order.", "The formation energy is relative to bcc Cs, double hcp La, bcc Nb and O₂ molecules.", "Our list of phases has no other structure of this formula, so none was compared.", "In a wide-gap oxide of Ti, V, Nb, Ta, Mo or W, the gap in r²SCAN is typically 0 to 15% below the measured edge of absorption, by our tests."], "values": {"formation_energy_eV_per_atom": -2.819, "energy_above_hull_meV_per_atom": 6, "cohesive_energy_eV_per_atom": 5.79, "band_gap_eV": 4.91, "gap_is_direct": false, "least_direct_gap_eV": 4.99, "density_g_per_cm3": 4.66, "volume_Å3_per_atom": 21.65, "magnetic_order": "none", "dimensions_of_bonding": 3, "is_polar": false, "nearest_neighbours_Å": {"Nb–O": 1.79, "La–O": 2.43, "Cs–O": 2.83}, "neighbours": {"Cs1": "12 O (6 at 3.39 and 6 at 3.75 Å)", "Cs2": "10 O (1 at 2.83, 6 at 3.24 and 3 at 3.60 Å) [3 more O at 4.30 Å]", "La": "6 O at 2.43 Å [LaO₆ octahedron]", "Nb": "4 O (1 at 1.79 and 3 at 1.88 Å) [NbO₄ tetrahedron]", "O1": "1 Nb at 1.79 Å and 4 Cs (1 at 2.83 and 3 at 3.75 Å)", "O2": "1 Nb at 1.88 Å, 1 La at 2.43 Å and 4 Cs (2 at 3.24, 1 at 3.39 and 1 at 3.60 Å)"}, "shortest_distances_of_other_pairs_Å": {"Cs–Nb": 3.75}, "lowest_mixture_of_other_formulas": [{"formula": "Cs3NbO4", "space_group": "Pnma", "share_of_atoms": 0.571, "formation_energy_eV_per_atom": -2.375, "structure_is_from": "Alexandria"}, {"formula": "LaNbO4", "space_group": "C2/c", "share_of_atoms": 0.429, "formation_energy_eV_per_atom": -3.424, "structure_is_from": "the Materials Project"}], "energy_above_that_mixture_meV_per_atom": 6}, "structure": {"cell": {"a": 6.462, "c": 8.382}, "sites": [["Cs", "1a", 0, 0, 0], ["Cs", "2d", "1/3", "2/3", 0.2964], ["La", "1b", 0, 0, 0.5], ["Nb", "2d", "1/3", "2/3", 0.7448], ["O", "2d", "1/3", "2/3", 0.9585], ["O", "6i", 0.1754, 0.8246, 0.6699]], "relaxed_in": "r²SCAN", "before_relaxation": {"source": "a calculated one from the Alexandria database", "space_group": "P-3m1", "cell": {"a": 6.534, "c": 8.524}, "sites": [["Cs", "1a", 0, 0, 0], ["Cs", "2d", "1/3", "2/3", 0.2893], ["La", "1b", 0, 0, 0.5], ["Nb", "2d", "1/3", "2/3", 0.7402], ["O", "2d", "1/3", "2/3", 0.9541], ["O", "6i", 0.1744, 0.8256, 0.667]]}}, "notes_on_the_results": {"notes": ["Through its 6 O, La shares corners with 6 Nb. Through its 4 O, Nb shares corners with 3 La. That count leaves out Cs.", "The relaxed crystal is itself among the listed phases, one from Alexandria.", "No moments survive from a start with parallel spins.", "The band gap is indirect, from M to Γ. The least direct gap lies at Γ."]}, "run_times": {"relaxation_and_ground_state": ["The learned potential PET-MAD, first guess at the structure, which DFT may not use (14 atoms): 9 s on 4 vCPUs (AMD EPYC).", "r²SCAN single point, 2 runs (14 atoms): 9 s (144 k-points) and 10 s (36 k-points, spin-polarised) on 4 vCPUs.", "r²SCAN relaxation (14 atoms, 36 k-points, 7 steps): 15 s on 4 vCPUs (Intel Xeon 6975P-C).", "r²SCAN single point with band energies, 2 runs (14 atoms, 36 k-points): 11 s (bands at 9 k-points) and 22 s (bands at 46 k-points) on 4 vCPUs (Intel Xeon).", "Together these used 5.1 vCPU-minutes."]}}